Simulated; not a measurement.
{"series": "NH2N* → NHN* + H*, on the clean faces of conductors", "what_changes": "the face", "about": "These values are gathered from the members' own records, and the series may have further members that aren't given here. A pair of members is compared in the methods that have both. The methods disagree on it if two put it in opposite orders, each by more than any stated margin, and it's otherwise too close to tell if one is within that margin. Signs are counted likewise. A percentage is null where the mean size is within the margin. Agreement between methods doesn't show that they're right.", "quantities": [{"quantity": "the reaction's energy, in eV", "methods_and_checks": ["Plane-wave PAW DFT. rev-vdW-DF2 made the structures and vibrations, from starts that learned potentials proposed, and r²SCAN+rVV10, optB88-vdW and RPBE are single points on those structures. optB88-vdW is close kin to rev-vdW-DF2, so their agreement shows little, and RPBE has no dispersion, so it binds large fragments too weakly. A star marks what is adsorbed. Each fragment is alone in its cell on a clean face, where a film that grows is crowded and rough. Energies are electronic, with no zero-point energy unless they say so. Against 9 binding energies of H, O and small molecules on Ru, Rh and Ir, derived from measurements, the mean absolute error was 0.33 eV (29% of the mean size) in rev-vdW-DF2, 0.49 (43%) in r²SCAN+rVV10, 0.33 (29%) in optB88-vdW and 0.29 (25%) in RPBE. In rev-vdW-DF2, all of them were too strong. RPBE's error is mostly that of NH₃ and two alkanes, which it binds too weakly or not at all. In rev-vdW-DF2, 7 differences between them of over 0.2 eV (0.61 on average) were 25% off, and 100% had the right sign. So rev-vdW-DF2 missed our pass mark (0.2 eV and 25%, with differences under 50% off and 85% right in sign). Trends between faces are barely tested. No measured case had a halogen, a precursor or a large ligand, or was on Mo or a compound."], "members": [{"member": "Cu(111)", "rev-vdW-DF2": 0.49, "r²SCAN+rVV10": 0.44, "optB88-vdW": 0.48, "RPBE": 0.42}, {"member": "HfN(100)", "rev-vdW-DF2": -0.54, "r²SCAN+rVV10": -0.68, "optB88-vdW": -0.66, "RPBE": -0.67}, {"member": "Ir(100)", "rev-vdW-DF2": -0.63, "r²SCAN+rVV10": -0.75, "optB88-vdW": -0.57, "RPBE": -0.4}, {"member": "Ir(111)", "rev-vdW-DF2": -0.02, "r²SCAN+rVV10": -0.1, "optB88-vdW": -0.04, "RPBE": -0.01}, {"member": "Ir(211)", "rev-vdW-DF2": -0.35, "r²SCAN+rVV10": -0.43, "optB88-vdW": -0.34, "RPBE": -0.36}, {"member": "Mo(110)", "rev-vdW-DF2": -0.62, "r²SCAN+rVV10": -0.71, "optB88-vdW": -0.61, "RPBE": -0.52}, {"member": "Mo(111)", "rev-vdW-DF2": -0.33, "r²SCAN+rVV10": -0.42, "optB88-vdW": -0.34, "RPBE": -0.23}, {"member": "Mo(321)", "rev-vdW-DF2": -0.56, "r²SCAN+rVV10": -0.58, "optB88-vdW": -0.59, "RPBE": -0.42}, {"member": "Ni(111)", "rev-vdW-DF2": 0.18, "r²SCAN+rVV10": 0.25, "optB88-vdW": 0.19, "RPBE": 0.21}, {"member": "Pt(111)", "rev-vdW-DF2": 0.05, "r²SCAN+rVV10": 0.0, "optB88-vdW": 0.08, "RPBE": 0.03}, {"member": "Rh(100)", "rev-vdW-DF2": -0.65, "r²SCAN+rVV10": -0.75, "optB88-vdW": -0.62, "RPBE": -0.5}, {"member": "Rh(111)", "rev-vdW-DF2": 0.14, "r²SCAN+rVV10": 0.08, "optB88-vdW": 0.14, "RPBE": 0.16}, {"member": "Rh(211)", "rev-vdW-DF2": -0.55, "r²SCAN+rVV10": -0.75, "optB88-vdW": -0.46, "RPBE": -0.19}, {"member": "Ru(0001)", "rev-vdW-DF2": 0.01, "r²SCAN+rVV10": -0.02, "optB88-vdW": 0.03, "RPBE": 0.0}, {"member": "Ru(10-11)", "rev-vdW-DF2": -0.73, "r²SCAN+rVV10": -0.82, "optB88-vdW": -0.67, "RPBE": -0.55}, {"member": "Ru(10-15)", "rev-vdW-DF2": -0.84, "r²SCAN+rVV10": -0.93, "optB88-vdW": -0.81, "RPBE": -0.81}, {"member": "TiN(100)", "rev-vdW-DF2": 0.25, "r²SCAN+rVV10": 0.22, "optB88-vdW": 0.19, "RPBE": 0.26}, {"member": "W(110)", "rev-vdW-DF2": -0.64, "r²SCAN+rVV10": -0.77, "optB88-vdW": -0.6, "RPBE": -0.56}, {"member": "β-Mo₂N(001)", "rev-vdW-DF2": -0.71, "r²SCAN+rVV10": -0.7, "optB88-vdW": -0.67, "RPBE": -0.58}, {"member": "ε-TaN(10-11)", "rev-vdW-DF2": -1.22, "r²SCAN+rVV10": -1.33, "optB88-vdW": -1.19, "RPBE": -0.9}], "agreement": {"margin": 0.05, "all methods but RPBE": {"on_each_member's_sign": {"agree": 17, "disagree": 0, "too_close_to_tell": 3}, "on_each_pair's_order": {"agree": 153, "disagree": 5, "too_close_to_tell": 32}}, "all methods": {"on_each_member's_sign": {"agree": 17, "disagree": 0, "too_close_to_tell": 3}, "on_each_pair's_order": {"agree": 148, "disagree": 10, "too_close_to_tell": 32}}, "r²SCAN+rVV10 against rev-vdW-DF2": {"on_each_member's_sign": {"agree": 17, "disagree": 0, "too_close_to_tell": 3}, "on_each_pair's_order": {"agree": 163, "disagree": 1, "too_close_to_tell": 26}, "mean_difference": -0.074, "mean_absolute_difference_as_percent_of_the_mean_size": 17.2, "mean_absolute_difference_in_changes_between_members_as_percent_of_their_mean_size": 12.9}, "optB88-vdW against rev-vdW-DF2": {"on_each_member's_sign": {"agree": 17, "disagree": 0, "too_close_to_tell": 3}, "on_each_pair's_order": {"agree": 162, "disagree": 2, "too_close_to_tell": 26}, "mean_difference": 0.0105, "mean_absolute_difference_as_percent_of_the_mean_size": 7.5, "mean_absolute_difference_in_changes_between_members_as_percent_of_their_mean_size": 9.9}, "RPBE against rev-vdW-DF2": {"on_each_member's_sign": {"agree": 17, "disagree": 0, "too_close_to_tell": 3}, "on_each_pair's_order": {"agree": 160, "disagree": 7, "too_close_to_tell": 23}, "mean_difference": 0.0825, "mean_absolute_difference_as_percent_of_the_mean_size": 22.4, "mean_absolute_difference_in_changes_between_members_as_percent_of_their_mean_size": 27.8}}}, {"quantity": "the barrier, as the rise from the reactants to the highest of them, the top and the products, in eV", "methods_and_checks": ["Plane-wave PAW DFT. rev-vdW-DF2 made the structures and vibrations, from starts that learned potentials proposed, and r²SCAN+rVV10, optB88-vdW and RPBE are single points on those structures. optB88-vdW is close kin to rev-vdW-DF2, so their agreement shows little, and RPBE has no dispersion, so it binds large fragments too weakly. A star marks what is adsorbed. Each fragment is alone in its cell on a clean face, where a film that grows is crowded and rough. Energies are electronic, with no zero-point energy unless they say so. Against 15 barriers of small molecules on Ru, Rh, Ir and NiAl, derived from measurements (three are those of functionals that match molecular beams, one of them RPBE), the mean absolute error was 0.41 eV (46% of the mean size) in rev-vdW-DF2, 0.50 (55%) in r²SCAN+rVV10, 0.35 (39%) in optB88-vdW and 0.16 (18%) in RPBE. On average rev-vdW-DF2 put the 7 from the gas 0.56 eV (77%) too low, the 5 splittings on the surface 0.29 eV (31%) too low and the 3 recombinations 0.28 eV (22%) too high. In rev-vdW-DF2, 29 differences between them of over 0.2 eV (0.87 on average) were 58% off, and 86% had the right sign. So rev-vdW-DF2 missed our pass mark (0.2 eV and 25%, with differences under 50% off and 85% right in sign). RPBE met it. Trends between faces are barely tested. No measured case had a halogen, a precursor or a large ligand, or was on Mo or a silicide."], "members": [{"member": "Cu(111)", "rev-vdW-DF2": 1.29, "r²SCAN+rVV10": 1.25, "optB88-vdW": 1.33, "RPBE": 1.4}, {"member": "HfN(100)", "rev-vdW-DF2": 0.73, "r²SCAN+rVV10": 0.82, "optB88-vdW": 0.73, "RPBE": 0.8}, {"member": "Ir(100)", "rev-vdW-DF2": 0.82, "r²SCAN+rVV10": 0.87, "optB88-vdW": 0.84, "RPBE": 0.9}, {"member": "Ir(111)", "rev-vdW-DF2": 1.04, "r²SCAN+rVV10": 1.11, "optB88-vdW": 1.02, "RPBE": 0.95}, {"member": "Ir(211)", "rev-vdW-DF2": 0.8, "r²SCAN+rVV10": 0.84, "optB88-vdW": 0.82, "RPBE": 0.95}, {"member": "Mo(110)", "rev-vdW-DF2": 1.08, "r²SCAN+rVV10": 1.14, "optB88-vdW": 1.12, "RPBE": 1.07}, {"member": "Mo(111)", "rev-vdW-DF2": 0.83, "r²SCAN+rVV10": 0.87, "optB88-vdW": 0.83, "RPBE": 0.72}, {"member": "Mo(321)", "rev-vdW-DF2": 1.05, "r²SCAN+rVV10": 1.15, "optB88-vdW": 1.08, "RPBE": 1.25}, {"member": "Ni(111)", "rev-vdW-DF2": 1.19, "r²SCAN+rVV10": 1.11, "optB88-vdW": 1.25, "RPBE": 1.33}, {"member": "Pt(111)", "rev-vdW-DF2": 0.89, "r²SCAN+rVV10": 1.02, "optB88-vdW": 0.85, "RPBE": 0.72}, {"member": "Rh(100)", "rev-vdW-DF2": 0.72, "r²SCAN+rVV10": 0.71, "optB88-vdW": 0.76, "RPBE": 0.86}, {"member": "Rh(111)", "rev-vdW-DF2": 1.23, "r²SCAN+rVV10": 1.23, "optB88-vdW": 1.3, "RPBE": 1.41}, {"member": "Rh(211)", "rev-vdW-DF2": 0.58, "r²SCAN+rVV10": 0.59, "optB88-vdW": 0.6, "RPBE": 0.68}, {"member": "Ru(0001)", "rev-vdW-DF2": 1.07, "r²SCAN+rVV10": 1.13, "optB88-vdW": 1.12, "RPBE": 1.06}, {"member": "Ru(10-11)", "rev-vdW-DF2": 0.73, "r²SCAN+rVV10": 0.74, "optB88-vdW": 0.79, "RPBE": 0.89}, {"member": "Ru(10-15)", "rev-vdW-DF2": 0.67, "r²SCAN+rVV10": 0.68, "optB88-vdW": 0.71, "RPBE": 0.74}, {"member": "TiN(100)", "rev-vdW-DF2": 0.95, "r²SCAN+rVV10": 1.05, "optB88-vdW": 1.04, "RPBE": 1.08}, {"member": "W(110)", "rev-vdW-DF2": 1.13, "r²SCAN+rVV10": 1.19, "optB88-vdW": 1.17, "RPBE": 1.13}, {"member": "β-Mo₂N(001)", "rev-vdW-DF2": 0.76, "r²SCAN+rVV10": 0.8, "optB88-vdW": 0.76, "RPBE": 0.83}, {"member": "ε-TaN(10-11)", "rev-vdW-DF2": 0.91, "r²SCAN+rVV10": 0.98, "optB88-vdW": 0.98, "RPBE": 1.05}], "agreement": {"margin": 0.05, "all methods but RPBE": {"on_each_member's_sign": {"agree": 20, "disagree": 0}, "on_each_pair's_order": {"agree": 145, "disagree": 2, "too_close_to_tell": 43}}, "all methods": {"on_each_member's_sign": {"agree": 20, "disagree": 0}, "on_each_pair's_order": {"agree": 127, "disagree": 17, "too_close_to_tell": 46}}, "r²SCAN+rVV10 against rev-vdW-DF2": {"on_each_member's_sign": {"agree": 20, "disagree": 0}, "on_each_pair's_order": {"agree": 157, "disagree": 1, "too_close_to_tell": 32}, "mean_difference": 0.0405, "mean_absolute_difference_as_percent_of_the_mean_size": 5.8, "mean_absolute_difference_in_changes_between_members_as_percent_of_their_mean_size": 24.2}, "optB88-vdW against rev-vdW-DF2": {"on_each_member's_sign": {"agree": 20, "disagree": 0}, "on_each_pair's_order": {"agree": 156, "disagree": 0, "too_close_to_tell": 34}, "mean_difference": 0.0315, "mean_absolute_difference_as_percent_of_the_mean_size": 4.1, "mean_absolute_difference_in_changes_between_members_as_percent_of_their_mean_size": 15.6}, "RPBE against rev-vdW-DF2": {"on_each_member's_sign": {"agree": 20, "disagree": 0}, "on_each_pair's_order": {"agree": 141, "disagree": 13, "too_close_to_tell": 36}, "mean_difference": 0.0675, "mean_absolute_difference_as_percent_of_the_mean_size": 11.5, "mean_absolute_difference_in_changes_between_members_as_percent_of_their_mean_size": 47.9}}}]}